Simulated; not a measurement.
{"formula": "CaAg2SnS4", "space_group": "I222", "property": "band gap under pressure", "method": {"name": "r²SCAN, from cells of slightly less and more volume with the shape and atoms relaxed, at 0 K", "program": "dft", "known_error": "In our tests of r²SCAN on nine mostly stiff crystals without moments, the gap's dE/d ln V was on average 1.0 eV from the measured one and its dE/dP 7 meV per GPa, though a soft crystal's error per GPa can be many times that."}, "notes": ["The slopes leave out spin–orbit coupling, which can change them.", "The remaining notes are on the crystal's structure and ground state.", "r²SCAN puts Cu's and Ag's filled d levels too high, so such a compound's gap is typically 0.6 to 1.1 eV too narrow, and can close."], "structure": {"cell": {"a": 6.885, "b": 7.233, "c": 7.618}, "sites": [["Ag", "4g", 0, 0.2949, 0], ["Ca", "2b", 0.5, 0, 0], ["Sn", "2c", 0, 0, 0.5], ["S", "8k", 0.2, 0.203, 0.6734]], "relaxed_in": "r²SCAN", "starting_structure": "a calculated one from the Alexandria database"}, "values": {"gap_slope_with_pressure_meV_per_GPa": -195, "gap_slope_with_log_volume_eV": 5.26, "least_direct_gap_slope_with_log_volume_eV": 4.56, "hydrostatic_bulk_modulus_GPa": 26.9}, "ground_state": {"method": "r²SCAN", "program": "dft", "energy_above_hull_meV_per_atom": 53, "band_gap_eV": 0.69, "band_gap_with_spin_orbit_eV": 0.68, "magnetic_order": "none"}, "notes_on_the_results": {"notes": ["With 2% less and more volume (steps of 0.02 in ln V), and the shape and atoms relaxed, the pressure changes by +0.58 and −0.50 GPa, which is a bulk modulus of 26.9 GPa. Each 1% of volume changes a by −0.01%, b by 0.16% and c by 0.85%.", "The r²SCAN gap changes by −104 meV when squeezed and by +107 meV when stretched, so dE/d ln V is 5.26 eV and dE/dP is −195.4 meV per GPa.", "The least direct gap changes by −90 meV when squeezed and by +93 meV when stretched, so its dE/d ln V is 4.56 eV and its dE/dP is −169.2 meV per GPa."]}, "run_times": {"this_property": ["r²SCAN relaxation in a fixed cell, 6 runs (8 atoms, 6×6×6 k-mesh): from 9 s (4 steps) to 13 s (3 steps) on 16 vCPUs, summing to 68 s.", "r²SCAN single point with band energies, 3 runs (8 atoms, bands at 43 k-points): from 22 s (5×5×5 k-mesh) to 33 s (108 k-points) on 4 vCPUs (Intel Xeon), summing to 79 s.", "Together these used 23 vCPU-minutes."]}}